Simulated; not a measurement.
{"formula": "Ag2HgGeTe3S", "space_group": "Cm", "property": "Bader charges", "method": {"name": "r²SCAN+rVV10, with Bader's analysis of the density", "program": "our DFT code", "known_error": "In our tests on over 100 crystals, our DFT code's and VASP's mean charges of an element differed by 0.01 e in the median, and by about 0.3 e at most, in perchlorates, where our DFT code's match a calculation with all the electrons."}, "notes": ["A Bader charge is not an oxidation state: in a salt it's usually smaller, and in an alloy it also counts how the atoms share the space.", "Our own script averages the atoms' charges, and gives any maximum of the density on a bond between two like atoms of a non-metal or metalloid to those atoms.", "The values leave out spin–orbit coupling.", "The remaining notes are on the crystal's structure and ground state.", "The ground state's two gaps alone don't show whether spin–orbit coupling has inverted the bands.", "r²SCAN+rVV10 puts Cu's and Ag's filled d levels too high, so such a compound's gap is typically 0.6 to 1.1 eV too narrow, and can close."], "structure": {"cell": {"a": 8.753, "b": 8.765, "c": 7.413, "beta": 125.43}, "sites": [["Ag", "4b", 0, 0.217, 0], ["Hg", "2a", 0.4256, 0, 0.5103], ["Ge", "2a", 0.9636, 0, 0.5453], ["Te", "2a", 0.3332, 0, 0.8138], ["Te", "4b", 0.3771, 0.2689, 0.2792], ["S", "2a", 0.8436, 0, 0.7389]], "relaxed_in": "r²SCAN+rVV10", "starting_structure": "a calculated one from the Open Quantum Materials Database"}, "values": {"mean_charges_e": {"Ag": 0.22, "Hg": 0.23, "Ge": 0.71, "Te": -0.21, "S": -0.75}, "mean_basin_volumes_Å3": {"Ag": 23.7, "Hg": 29.0, "Ge": 18.7, "Te": 36.4, "S": 27.4}}, "ground_state": {"method": "r²SCAN+rVV10", "program": "our DFT code", "energy_above_hull_meV_per_atom": 37, "magnetic_order": "none"}, "run_times": {"this_property": ["Our DFT code, r²SCAN+rVV10 single point with Bader charges (8 atoms, 180 k-points): 45 s on 4 vCPUs (AMD EPYC)."]}}